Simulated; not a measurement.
{"formula": "C15H13ClN2O2S", "space_group": "P-1", "property": "Bader charges", "method": {"name": "r²SCAN+rVV10, with Bader's analysis of the density", "program": "our DFT code", "known_error": "In our tests on over 100 crystals, our DFT code's and VASP's mean charges of an element differed by 0.01 e in the median, and by about 0.3 e at most, in perchlorates, where our DFT code's match a calculation with all the electrons."}, "notes": ["Sites are numbered by element in the order of the structure's list, and are given only where an element's atoms differ by 0.05 e or more.", "A Bader charge is not an oxidation state: in a salt it's usually smaller, and in an alloy it also counts how the atoms share the space.", "Our own script averages the atoms' charges, and gives any maximum of the density on a bond between two like atoms of a non-metal or metalloid to those atoms.", "The remaining notes are on the crystal's structure and ground state.", "In a crystal of molecules, the gap in r²SCAN+rVV10 was typically 35 to 45% narrower than by G₀W₀ in our tests."], "structure": {"cell": {"a": 6.081, "b": 9.97, "c": 11.435, "alpha": 93.91, "beta": 93.88, "gamma": 93.91}, "sites": [["C", "2i", 0.0003, 0.3663, 0.3024], ["C", "2i", 0.001, 0.6531, 0.095], ["C", "2i", 0.0222, 0.7863, 0.2815], ["C", "2i", 0.0585, 0.8861, 0.8179], ["C", "2i", 0.0874, 0.3122, 0.7986], ["C", "2i", 0.1236, 0.2, 0.1644], ["C", "2i", 0.1565, 0.3284, 0.2242], ["C", "2i", 0.1807, 0.7197, 0.6788], ["C", "2i", 0.2041, 0.7128, 0.0706], ["C", "2i", 0.2104, 0.8461, 0.7394], ["C", "2i", 0.2246, 0.8461, 0.2544], ["C", "2i", 0.2447, 0.9888, 0.4296], ["C", "2i", 0.318, 0.8081, 0.1502], ["C", "2i", 0.3467, 0.4242, 0.205], ["C", "2i", 0.3877, 0.405, 0.6821], ["H", "2i", 0.0198, 0.4657, 0.3484], ["H", "2i", 0.0503, 0.1862, 0.6378], ["H", "2i", 0.0921, 0.419, 0.9679], ["H", "2i", 0.0786, 0.9844, 0.8653], ["H", "2i", 0.0845, 0.0281, 0.4081], ["H", "2i", 0.2246, 0.9068, 0.4879], ["H", "2i", 0.2762, 0.6839, -0.0108], ["H", "2i", 0.2967, 0.6883, 0.6161], ["H", "2i", 0.3515, 0.9145, 0.7258], ["H", "2i", 0.3561, 0.0698, 0.4729], ["H", "2i", 0.3705, 0.4806, 0.3828], ["H", "2i", 0.3649, 0.4378, 0.8533], ["H", "2i", 0.4776, 0.8549, 0.1334], ["O", "2i", 0.3418, 0.9443, 0.3256], ["O", "2i", 0.4256, 0.4325, 0.1096], ["N", "2i", 0.2894, 0.3823, 0.7807], ["N", "2i", 0.4265, 0.5045, 0.304], ["S", "2i", 0.3069, 0.341, 0.5452], ["Cl", "2i", 0.3107, 0.1398, 0.0699]], "relaxed_in": "r²SCAN+rVV10", "starting_structure": "a measured one from the Crystallography Open Database"}, "values": {"mean_charges_e": {"C": 0.23, "H": 0.14, "O": -1.18, "N": -1.32, "S": -0.01, "Cl": -0.22}, "charges_of_unlike_sites_e": {"C1": -0.03, "C2": -0.02, "C3": -0.02, "C4": 0.02, "C5": 0.36, "C6": 0.06, "C7": -0.01, "C8": -0.02, "C9": -0.02, "C10": -0.04, "C11": 0.51, "C12": 0.45, "C13": -0.01, "C14": 1.49, "C15": 0.74, "H1": 0.08, "H2": 0.1, "H3": 0.07, "H4": 0.09, "H5": 0.04, "H6": 0.03, "H7": 0.08, "H8": 0.07, "H9": 0.1, "H10": 0.07, "H11": 0.48, "H12": 0.52, "H13": 0.06, "N1": -1.35, "N2": -1.29}, "mean_basin_volumes_Å3": {"C": 9.9, "H": 5.8, "O": 15.3, "N": 12.9, "S": 31.9, "Cl": 28.7}}, "ground_state": {"method": "r²SCAN+rVV10", "program": "our DFT code", "energy_above_hull_meV_per_atom": 250, "magnetic_order": "none"}, "run_times": {"this_property": ["Our DFT code, r²SCAN+rVV10 single point with Bader charges (68 atoms, 60 k-points): 36 s on 16 vCPUs (AMD EPYC)."]}}